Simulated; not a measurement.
{"formula": "La5Co2", "space_group": "C2/c", "property": "surface energy and work function", "of": {"face": "(0 0 1)", "terminations": ["La, with La at 0.69 Å and La at 0.94 Å beneath it as cut", "La, with La at 0.25 Å and Co at 0.42 Å beneath it as cut"]}, "method": {"name": "r²SCAN on a slab", "program": "dft", "known_error": "In our r²SCAN tests, work functions were 0.2 eV too low on average and up to 0.7 (37 faces of 16 crystals), and five elements' mean surface energies within 21% of measurement; compounds' are untested."}, "notes": ["The slab has no spin, so any moment that Co would take up at the face is left out.", "The surface stress is rough: in our test on one face of a metal, it went from 0.8 to 1.9 N/m with the mesh and the thickness.", "The cut breaks 22.9 La–La (3.50 to 3.93 Å) and 10.6 La–Co (2.34 to 3.14 Å) bonds per nm², for the two new faces together.", "The slab's two sides differ, so its energy and stress are their means, and any pair of numbers is in the order of the terminations.", "The slab is bare and stoichiometric. A learned potential (PET-OMat) chose its cut and starting positions, from which r²SCAN relaxed it, with its middle held. A reconstruction may have been missed, and no other thickness was tried.", "The remaining notes are on the crystal's structure and ground state.", "r²SCAN puts the magnetic metals Cr, Fe and Co too low in energy beside many of their compounds, so one that has been made can seem unstable, most of all where that element is among its competing phases."], "caution": "Some of these results are doubtful; see the notes after them.", "values": {"mean_surface_energy_J_per_m2": 0.86, "work_function_eV": [2.64, 2.75], "mean_tensile_surface_stress_averaged_over_directions_N_per_m": 1.0, "outer_atoms_move_out_from_slab_middle_A": [{"La": -0.01}, {"La": 0.23}]}, "structure": {"cell": {"a": 16.585, "b": 6.858, "c": 7.046, "beta": 92.93}, "sites": [["La", "4e", 0, 0.0842, 0.25], ["La", "8f", 0.092, 0.3728, 0.883], ["La", "8f", 0.2156, 0.0705, 0.3478], ["Co", "8f", 0.1095, 0.2163, 0.5921]], "relaxed_in": "r²SCAN", "starting_structure": "a calculated one from the Alexandria database", "slab": {"atoms": 28, "thickness_A": 14.1, "surface_cell": {"a": 6.86, "b": 8.97, "gamma": 67.5}}}, "ground_state": {"method": "r²SCAN", "program": "dft", "energy_above_hull_meV_per_atom": 29, "magnetic_order": "none"}, "notes_on_the_results": {"notes": ["Relaxing forms new La–Co bonds of 2.18 Å in place of severed ones.", "It moves Co atoms by up to 2.9 Å, so the values are of a face that has rearranged, and may no longer end as it was cut.", "Another cut of this face gives 0.89 J/m²."]}, "run_times": {"this_property": ["The learned potential PET-OMat, first guess at the structure, which DFT may not use (14 atoms): 10 s on 4 vCPUs (AMD EPYC).", "The learned potential PET-OMat, screening and relaxations of candidate slabs, 3 runs (at most 112 atoms): from 70 s (1 face) to 4.5 min (14 faces) on 16 vCPUs, summing to 7.0 min.", "r²SCAN relaxation in a fixed cell, 4 runs (28 atoms, cell with vacuum): from 77 s (30 k-points, 7 steps) to 2.9 min (30 k-points, 11 steps) on 16 vCPUs (AMD EPYC), summing to 8.1 min.", "r²SCAN single point, 7 runs: from 25 s (14 atoms, 8×8×8 k-mesh) to 8.5 min (28 atoms, 56 k-points, cell with vacuum) on 16 vCPUs, summing to 18 min.", "Together these used 8.8 vCPU-hours.", "These runs were for 4 cuts of its faces together."]}}